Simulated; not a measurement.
{"formula": "Sr2MgP2", "space_group": "Cmc2_1", "property": "band gap under pressure", "method": {"name": "r²SCAN+rVV10, from cells of slightly less and more volume with the shape and atoms relaxed, at 0 K", "program": "dft", "known_error": "In our tests of r²SCAN on nine mostly stiff crystals without moments, the gap's dE/d ln V was on average 1.0 eV from the measured one and its dE/dP 7 meV per GPa, though a soft crystal's error per GPa can be many times that."}, "notes": ["The remaining notes are on the crystal's structure and ground state.", "The gap in r²SCAN+rVV10 is typically 20 to 30% too narrow, by our tests."], "caution": "Some of these results are doubtful; see the notes after them.", "values": {"gap_slope_with_pressure_meV_per_GPa": -24.2, "gap_slope_with_log_volume_eV": 1.17, "least_direct_gap_slope_with_log_volume_eV": 0.54, "hydrostatic_bulk_modulus_GPa": 48.2}, "structure": {"cell": {"a": 4.321, "b": 16.373, "c": 7.532}, "sites": [["Sr", "4a", 0, 0.0386, 0], ["Sr", "4a", 0, 0.2038, 0.3342], ["Mg", "4a", 0, 0.4052, 0.1474], ["P", "4a", 0, 0.1706, 0.7289], ["P", "4a", 0, 0.4415, 0.7992]], "relaxed_in": "r²SCAN+rVV10", "starting_structure": "a calculated one, made by putting other elements into a structure from the Materials Project or the Crystallography Open Database and relaxing it with the learned potential PET-OMat"}, "ground_state": {"method": "r²SCAN+rVV10", "program": "dft", "energy_above_hull_meV_per_atom": 0, "band_gap_eV": 1.61, "magnetic_order": "none"}, "notes_on_the_results": {"notes": ["With 2% less and more volume (steps of 0.02 in ln V), and the shape and atoms relaxed, the pressure changes by +1.00 and −0.93 GPa, which is a bulk modulus of 48.2 GPa. Each 1% of volume changes a by 0.25%, b by 0.32% and c by 0.42%.", "The r²SCAN+rVV10 gap changes by −24 meV when squeezed and by +22 meV when stretched, so dE/d ln V is 1.17 eV and dE/dP is −24.2 meV per GPa.", "The least direct gap changes by −11 meV when squeezed and by +10 meV when stretched, so its dE/d ln V is 0.54 eV and its dE/dP is −11.2 meV per GPa.", "A slope of under 1 eV in the volume is within the method's error, so even its sign is unsure."]}, "run_times": {"this_property": ["r²SCAN+rVV10 relaxation in a fixed cell, 6 runs (10 atoms, 160 k-points): from 12 s (1 step) to 22 s (4 steps) on 16 vCPUs (AMD EPYC), summing to 1.9 min.", "r²SCAN+rVV10 single point with band energies, 3 runs (10 atoms, 40 k-points, bands at 26 k-points): 22 to 23 s each on 4 vCPUs (AMD EPYC), summing to 67 s.", "Together these used 34 vCPU-minutes."]}}